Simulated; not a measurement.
{"formula": "Ca5Ag12Zn2", "space_group": "C2/m", "property": "relaxed structure and formation energy", "method": {"name": "r²SCAN", "program": "dft", "known_error": "On alloys and other crystals with few anions or none in our tests, it missed measured formation enthalpies by 0.05 eV per atom and volumes by 1.5% on average. Its competing phases and elements may have used any of our builds. Put on one zero, their energies agreed within 0.13 meV per atom in nine of ten, but about one magnetic run in fifty ended in another state."}, "notes": ["A learned potential took the relaxation's first steps, and DFT finished it. No distortion of lower symmetry was looked for, except any that an order of spins or orbitals brings, so the crystal may be unstable against one.", "The hull is built from a list of measured and predicted phases of these elements, in the same method. Most of those were relaxed by a learned potential and then loosely by DFT, which in a few left the potential's cell as it was.", "In our tests the cohesive energies of 22 transition metals missed by 0.4 eV per atom on average, and a compound carries its elements' errors in proportion.", "The states at the Fermi level are averaged over about 0.1 eV.", "A label such as Ca1 counts that element's sites, in the structure's order.", "The formation energy is relative to fcc Ca, fcc Ag and hcp Zn.", "Our list of phases has no other structure of this formula, so none was compared."], "values": {"formation_energy_eV_per_atom": -0.172, "energy_above_hull_meV_per_atom": 79, "cohesive_energy_eV_per_atom": 2.69, "band_gap_eV": 0.0, "states_at_fermi_level_per_eV_per_atom": 0.38, "unenhanced_sommerfeld_coefficient_mJ_per_K2_per_mol_of_atoms": 0.9, "density_g_per_cm3": 6.67, "volume_Å3_per_atom": 21.3, "magnetic_order": "none", "dimensions_of_bonding": 3, "is_polar": false, "nearest_neighbours_Å": {"Ag–Ag": 2.74, "Ag–Zn": 2.78, "Ca–Ag": 2.99}, "neighbours": {"Ca1": "10 Ag (4 at 2.99, 4 at 3.08 and 2 at 3.25 Å)", "Ca2": "10 Ag at 3.15 to 3.30 Å and 5 Ca at 3.50 to 3.87 Å", "Ca3": "8 Ag at 3.02 to 3.46 Å, 2 Zn at 3.36 Å and 2 Ca at 3.50 and 3.71 Å", "Ag1": "2 Zn at 2.78 Å, 5 Ag (2 at 2.85, 2 at 2.87 and 1 at 3.11 Å) and 3 Ca (1 at 3.23, 1 at 3.25 and 1 at 3.46 Å)", "Ag2": "7 Ag at 2.74 to 3.01 Å, 2 Zn at 2.80 Å and 2 Ca at 3.22 and 3.30 Å", "Ag3": "1 Zn at 2.81 Å, 5 Ag at 2.84 to 3.02 Å and 4 Ca at 2.99 to 3.19 Å", "Ag4": "4 Ag at 2.74 to 3.02 Å, 1 Zn at 2.97 Å and 5 Ca at 3.08 to 3.30 Å", "Zn": "8 Ag at 2.78 to 2.97 Å, 1 Zn at 2.91 Å and 2 Ca at 3.36 Å"}, "lowest_mixture_of_other_formulas": [{"formula": "CaAg2Zn", "space_group": "Pnma", "share_of_atoms": 0.421, "formation_energy_eV_per_atom": -0.258, "structure_is_by_analogy": true}, {"formula": "Ca2Ag7", "space_group": "Cmcm", "share_of_atoms": 0.316, "formation_energy_eV_per_atom": -0.218, "structure_is_from": "the Materials Project"}, {"formula": "CaAg2", "space_group": "Imma", "share_of_atoms": 0.263, "formation_energy_eV_per_atom": -0.28, "structure_is_from": "the Materials Project"}], "energy_above_that_mixture_meV_per_atom": 79}, "structure": {"cell": {"a": 15.512, "b": 7.511, "c": 6.956, "beta": 93.07}, "sites": [["Ca", "2a", 0, 0, 0], ["Ca", "4i", 0.2426, 0, 0.9342], ["Ca", "4i", 0.3047, 0, 0.4575], ["Ag", "4i", 0.0934, 0, 0.5931], ["Ag", "4i", 0.4454, 0, 0.8147], ["Ag", "8j", 0.1015, 0.3025, 0.8466], ["Ag", "8j", 0.1406, 0.1863, 0.2579], ["Zn", "4h", 0, 0.3062, 0.5]], "relaxed_in": "r²SCAN", "before_relaxation": {"source": "a calculated one from the Alexandria database", "space_group": "C2/m", "cell": {"a": 15.516, "b": 7.619, "c": 7.043, "beta": 92.88}, "sites": [["Ca", "2a", 0, 0, 0], ["Ca", "4i", 0.243, 0, 0.9353], ["Ca", "4i", 0.3051, 0, 0.4606], ["Ag", "4i", 0.0961, 0, 0.5937], ["Ag", "4i", 0.4455, 0, 0.816], ["Ag", "8j", 0.1033, 0.3018, 0.8463], ["Ag", "8j", 0.1428, 0.1868, 0.2572], ["Zn", "4h", 0, 0.305, 0.5]]}}, "notes_on_the_results": {"notes": ["No lower state came from starting with parallel spins."]}, "run_times": {"relaxation_and_ground_state": ["The learned potential PET-MAD, first guess at the structure, which DFT may not use (19 atoms): 18 s on 4 vCPUs (AMD EPYC).", "r²SCAN single point (19 atoms, 30 k-points, spin-polarised): 20 s on 4 vCPUs (AMD EPYC).", "r²SCAN single point, 4 runs (19 atoms): from 6 s (80 k-points, light settings) to 12 s (240 k-points) on 16 vCPUs (AMD EPYC), summing to 34 s.", "r²SCAN relaxation, 2 runs (19 atoms, 4 steps): 20 s (240 k-points) and 30 s (96 k-points) on 16 vCPUs.", "r²SCAN single point with band energies (19 atoms, 120 k-points, bands at 168 k-points): 29 s on 16 vCPUs (AMD EPYC).", "Together these used 33 vCPU-minutes."]}}